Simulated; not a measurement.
{"formula": "Rb3MgCl5", "space_group": "I4/mcm", "property": "band gap", "method": {"name": "HSE06, without phonons or spin–orbit coupling, but for the values that name the coupling", "program": "dft"}, "notes": ["Coordinates of k are in the reciprocal axes of the conventional cell."], "structure": {"cell": {"a": 8.63, "c": 14.451}, "sites": [["Rb", "4a", 0, 0, 0.25], ["Rb", "8h", 0.1586, 0.6586, 0], ["Mg", "4b", 0, 0.5, 0.25], ["Cl", "4c", 0, 0, 0], ["Cl", "16l", 0.1498, 0.6498, 0.3482]], "relaxed_in": "r²SCAN+rVV10", "starting_structure": "a calculated one from the Alexandria database"}, "values": {"band_gap_eV": 5.86, "gap_type": "indirect", "valence_top_at": "zone-boundary point k = (0, 0, 1)", "conduction_bottom_at": "Γ", "least_direct_gap_eV": 5.93, "least_direct_gap_at": "Γ", "band_gap_with_spin_orbit_eV": 5.85}, "ground_state": {"method": "r²SCAN+rVV10", "program": "dft", "energy_above_hull_meV_per_atom": 21, "band_gap_eV": 5.15, "magnetic_order": "none"}, "notes_on_the_results": {"notes": ["The gap with spin–orbit coupling is HSE06's, less the 0.01 eV that the coupling takes from the gap in r²SCAN on this structure."], "on_the_method": {"known_error": "In our tests on ten ionic halides to which it gave 4 to 6 eV, HSE06 was 1.1 to 2.6 eV narrower than the measured band gap."}}, "run_times": {"this_property": ["HSE06 single point with band energies (18 atoms, 16 k-points, bands at 3 k-points): 17 s on 16 vCPUs (AMD EPYC).", "r²SCAN single point, 2 runs (18 atoms): 6 s (16 k-points) and 9 s (75 k-points) on 4 vCPUs (AMD EPYC).", "r²SCAN single point with band energies (18 atoms, 16 k-points, bands at 37 k-points): 5 s on 16 vCPUs (AMD EPYC).", "r²SCAN single point with band energies (18 atoms, 16 k-points, bands at 16 k-points): 12 s on 4 vCPUs (AMD EPYC).", "r²SCAN+SOC single point with band energies (18 atoms, 16 k-points, with a search for the band edges over many further k-points): 13 s on 16 vCPUs (AMD EPYC).", "Together these used 11 vCPU-minutes.", "Of these, the runs added for a study of the band edges with spin–orbit coupling (methods run: r²SCAN, r²SCAN+SOC) used 6.6 vCPU-minutes.", "A calculation may also rest on runs that weren't added for it."]}}